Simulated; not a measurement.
{"what": "The passage of one Ir atom through monolayer h-BN with a 21.8° tilt boundary of pentagons and heptagons, with N–N bonds.", "series": ["Metals through monolayer h-BN with a 21.8° tilt boundary of pentagons and heptagons, with N–N bonds (the metal changes)", "Ir through openings in monolayer h-BN (the opening changes)"], "method": "Plane-wave PAW DFT in our DFT code, with a smooth cutoff about 570 eV, Gaussian smearing of 0.01 eV, a dipole correction and a search for lower electronic states at each minimum and top. Structures, and every value that names no other method, are from r²SCAN+rVV10 on Γ alone, at its own lattice constant. The values of HSE06+rVV10, rev-vdW-DF2, RPBE are single points at those structures, and not their own minima or saddles. HSE06's rVV10 has our DFT code's own fitted damping. RPBE has no dispersion. The periodic cell is neutral, with one guest, and the sheet free-standing, with no substrate, metal film or field. Energies are static, with no zero-point or thermal terms, and with collinear spin and no spin–orbit coupling.", "search": "The learned potential PET-MAD-S 1.6 proposed the structures: it dropped the atom on up to ten spots of each face (or of one, where they're alike) and put it at 16 random places in the sheet, all within 2.3 Å of the defect's middle, and relaxed 9 ways through, of which 3 had their minima relaxed in DFT. The minima and tops given here were then relaxed in r²SCAN+rVV10, with every atom free and the cell fixed, the tops by a climbing elastic band. The atom was also dropped into the widest channel in r²SCAN+rVV10 itself. The path is the lowest over all those hops, which may be joined through copies by symmetry. Hops that looked far lower than the highest weren't climbed. No path was tried on which the atom stays behind in place of one of the sheet's, so a lower route may exist.", "lab_check": "The barriers are unchecked, as we found no measured one for a metal's passage through a known opening. Against related measurements, mostly on supported sheets or bulk crystals, r²SCAN+rVV10 missed two of our marks. Taking a top under the free atom's energy plus 0.3 eV as passable, it gave 4 of 5 reported outcomes (3 of them inferred with DFT's help), but not the only one that was blocked, Au at bilayer silica. For K on graphene it gave a binding 46% (0.46 eV) stronger, and a height just over 7% lower, than those on graphite, against marks of 25% and 7%. It met our marks on 6 bond lengths in graphene's holes (1.2% off on average; 4 are EXAFS fits of N-doped carbon powders) and on adatoms' sites and magnetism (5 of 6 right, but not Co's site).", "known_errors": "The search can miss a lower path or minimum. A second one, with other random starts and twice the effort, moved 5 of 58 random cases' barriers by over 0.1 eV: one down by 0.4 eV (53%), and four up by 8 to 14%. Another learned potential led DFT to a barrier over 0.1 eV lower in 2 of 27 (by 4 to 5%), and to such a deeper minimum in 1 of 28 (by 7% of its binding). Cells about twice as large moved 10 barriers by 0.05 eV on average (1.5% of their mean, but 45% of the smallest), and their binding energies by up to 7%, though the cases that depend most on the k-mesh weren't among them. In 4 cases VASP, on the same structures, differed by up to 0.02 eV in the barrier (at most 8%) and up to 0.13 eV in the binding energy (29% of that one).", "definitions": "A minimum counts if the guest has pulled none of the sheet's atoms from its place and lies within 3.1 Å of the defect's axis, or else only where no other was found. A landing is the lowest such one that an atom dropped from that side relaxed into, which can lie within the sheet, or at which the proposed paths stopped at over 0.5 Å from the middle on that side, if the way from there has the same top. A barrier is the path's top over that landing, so it leaves out the energy to get away again afterwards. The binding energy is the free atom's and the empty sheet's, less that of the deepest minimum that counts, which needn't lie on the path. A height is over the sheet's middle plane, as that lies about the atom. The solid metal is fcc Ir.", "empty_sheet": {"cell": "B48N48", "unstrained_lattice_constant_A": 2.499, "faces_are_alike": false, "widest_straight_channel_radius_to_the_nuclei_A": 1.58, "buckling_A": 2.12, "cell_moment_muB": {"r²SCAN+rVV10": 0.0, "HSE06+rVV10": 0.0, "rev-vdW-DF2": 0.0, "RPBE": 0.0}, "highest_filled_and_lowest_empty_level_from_the_upper_vacuum_eV": {"r²SCAN+rVV10": [-5.38, -2.06], "HSE06+rVV10": [-5.95, -1.81]}, "about": "The cell holds two opposed boundaries, 9.7 Å apart, and its sides were relaxed before the guest came. The second has the other element's like bonds, and the levels can be its."}, "free_atom_moment_muB": {"r²SCAN+rVV10": 3.0, "HSE06+rVV10": 3.0, "rev-vdW-DF2": 3.0, "RPBE": 3.0}, "outcome": "A trap lies on the path, out of which the atom has to climb about 2.1 eV in r²SCAN+rVV10, more than the barrier from above. On the way from below the atom meets a trap, out of which it has to climb about 2.1 eV in r²SCAN+rVV10, more than the barrier from that side. The highest hop stays outside the sheet, on one face, so the crossing itself is easier than the barrier.", "energies": {"barrier_from_above_eV": {"r²SCAN+rVV10": 1.12, "HSE06+rVV10": 1.36, "rev-vdW-DF2": 0.89, "RPBE": 0.8}, "barrier_from_below_eV": {"r²SCAN+rVV10": 1.41, "HSE06+rVV10": 1.63, "rev-vdW-DF2": 1.22, "RPBE": 1.24}, "binding_energy_eV": {"r²SCAN+rVV10": 2.3, "HSE06+rVV10": 1.92, "rev-vdW-DF2": 2.62, "RPBE": 2.04}, "top_over_the_free_atom_eV": {"r²SCAN+rVV10": -0.16, "HSE06+rVV10": 0.19, "rev-vdW-DF2": -0.66, "RPBE": 0.08}, "top_over_the_deepest_minimum_eV": {"r²SCAN+rVV10": 2.15, "HSE06+rVV10": 2.11, "rev-vdW-DF2": 1.97, "RPBE": 2.13}, "deepest_minimum_over_the_solid_metal_eV": {"r²SCAN+rVV10": 5.28}, "top_over_the_solid_metal_eV": {"r²SCAN+rVV10": 7.43}, "deepest_minimum_over_an_adatom_on_the_perfect_sheet_eV": {"r²SCAN+rVV10": -1.24, "HSE06+rVV10": -1.03, "rev-vdW-DF2": -1.63, "RPBE": -1.81}, "top_over_an_adatom_on_the_perfect_sheet_eV": {"r²SCAN+rVV10": 0.91, "HSE06+rVV10": 1.09, "rev-vdW-DF2": 0.34, "RPBE": 0.32}}, "agreement": {"barrier_from_above": "The 4 functionals span 0.56 eV (50% of r²SCAN+rVV10's value), and agree on the sign.", "binding_energy": "The 4 functionals span 0.70 eV (30% of r²SCAN+rVV10's value), and agree on the sign.", "top_over_the_free_atom": "The 4 functionals span 0.85 eV (531% of r²SCAN+rVV10's value), and differ in sign."}, "landing_from_above": {"height_A": 2.0, "nearest_neighbours_A": {"N": [2.0], "B": [2.23, 2.29]}, "guest_hirshfeld_moment_muB": 0.95, "guest_bader_charge_e": -0.09, "largest_move_of_a_sheet_atom_A": 1.03, "cell_moment_muB": {"r²SCAN+rVV10": 1.0, "HSE06+rVV10": 1.0, "rev-vdW-DF2": 1.0, "RPBE": 1.0}, "highest_filled_and_lowest_empty_level_from_the_upper_vacuum_eV": {"r²SCAN+rVV10": [-4.97, -3.58], "HSE06+rVV10": [-5.45, -3.03]}}, "landing_from_below": {"height_A": -2.08, "nearest_neighbours_A": {"N": [1.99], "B": [2.24, 2.32]}, "guest_hirshfeld_moment_muB": 0.99, "guest_bader_charge_e": -0.07, "largest_move_of_a_sheet_atom_A": 0.38, "cell_moment_muB": {"r²SCAN+rVV10": 1.0, "HSE06+rVV10": 1.0, "rev-vdW-DF2": 1.0, "RPBE": 1.0}, "highest_filled_and_lowest_empty_level_from_the_upper_vacuum_eV": {"r²SCAN+rVV10": [-5.07, -3.85], "HSE06+rVV10": [-5.59, -3.26]}}, "deepest_minimum": {"height_A": 1.97, "nearest_neighbours_A": {"N": [1.86, 1.86]}, "guest_hirshfeld_moment_muB": 0.68, "guest_bader_charge_e": 0.5, "sheet_bonds_opened": ["N–N from 1.43 to 2.55 Å"], "largest_move_of_a_sheet_atom_A": 2.78, "cell_moment_muB": {"r²SCAN+rVV10": 1.0, "HSE06+rVV10": 1.0, "rev-vdW-DF2": 1.0, "RPBE": 1.0}, "highest_filled_and_lowest_empty_level_from_the_upper_vacuum_eV": {"r²SCAN+rVV10": [-4.84, -3.82], "HSE06+rVV10": [-5.4, -3.32]}}, "top_of_the_path": {"height_A": 1.89, "nearest_neighbours_A": {"N": [1.97, 2.16], "B": [2.35]}, "guest_hirshfeld_moment_muB": 0.66, "guest_bader_charge_e": 0.13, "largest_move_of_a_sheet_atom_A": 2.35, "cell_moment_muB": {"r²SCAN+rVV10": 1.0, "HSE06+rVV10": 1.0, "rev-vdW-DF2": 1.0, "RPBE": 1.0}, "highest_filled_and_lowest_empty_level_from_the_upper_vacuum_eV": {"r²SCAN+rVV10": [-4.67, -3.53], "HSE06+rVV10": [-5.1, -3.08]}, "energy_of_bending_the_sheet_alone_eV": 1.85}, "path": {"about": "From above to below, in r²SCAN+rVV10. Energies count from the landing from above, and the images' include the smearing's entropy.", "steps": [{"minimum_eV": 0.0, "height_A": 2.0, "nearest_neighbours_A": {"N": [2.0], "B": [2.23, 2.29]}}, {"hop": "climbed", "top_eV": 0.61, "images_height_A": [2.0, 2.09, 1.78, 1.98, 2.03], "images_eV": [0.0, 0.27, 0.61, 0.17, 0.06], "images_cell_moment_muB": [1.0, 1.0, 1.0, 1.0, 1.0]}, {"minimum_eV": 0.06, "height_A": 2.03, "nearest_neighbours_A": {"N": [2.03], "B": [2.34]}}, {"hop": "climbed", "top_eV": 1.12, "images_height_A": [2.03, 2.05, 2.07, 1.83, 1.86, 1.87, 1.84, 1.89, 1.97], "images_eV": [0.06, 0.29, 0.13, 0.45, 0.44, 0.2, -0.11, 1.12, -1.03], "images_cell_moment_muB": [1.0, 1.0, 1.0, 1.0, 1.0, 1.0, 1.0, 1.0, 1.0], "its_dips_relaxed": [{"minimum_eV": 0.0, "height_A": 2.0, "nearest_neighbours_A": {"N": [2.0], "B": [2.23, 2.29]}}, {"minimum_eV": -0.15, "height_A": 1.84, "nearest_neighbours_A": {"N": [2.03, 2.31], "B": [2.14, 2.26]}}]}, {"minimum_eV": -1.03, "height_A": 1.97, "nearest_neighbours_A": {"N": [1.86, 1.86]}}, {"hop": "climbed", "top_eV": 0.38, "images_height_A": [1.97, 1.44, 1.45, 1.43, 1.34, 0.76, 0.6, -0.3, -1.11], "images_eV": [-1.03, -0.27, -0.07, 0.29, 0.28, -0.05, -0.14, 0.38, -0.65], "images_cell_moment_muB": [1.0, 1.0, 1.0, 1.0, 1.0, 1.0, 1.0, 1.0, 1.0], "its_dips_relaxed": [{"minimum_eV": -0.15, "height_A": 0.6, "nearest_neighbours_A": {"N": [1.95, 1.96, 2.02], "B": [2.03, 2.17]}}]}, {"minimum_eV": -0.65, "height_A": -1.11, "nearest_neighbours_A": {"N": [1.91, 2.0, 2.1], "B": [2.05, 2.39]}}, {"hop": "climbed", "top_eV": -0.07, "images_height_A": [-1.11, -1.14, -1.45, -1.82, -1.97], "images_eV": [-0.65, -0.63, -0.07, -0.77, -1.03], "images_cell_moment_muB": [1.0, 1.0, 1.0, 1.0, 1.0]}, {"minimum_eV": -1.03, "height_A": -1.97, "nearest_neighbours_A": {"N": [1.86, 1.86]}}, {"hop": "climbed", "top_eV": 1.11, "images_height_A": [-1.97, -1.95, -1.77, -1.9, -2.0, -1.85, -1.82, -1.86], "images_eV": [-1.03, -0.96, -0.53, 1.11, 0.47, -0.13, -0.1, -0.09], "images_cell_moment_muB": [1.0, 1.0, 1.0, 1.0, 1.0, 1.0, 1.0, 1.0]}, {"minimum_eV": -0.09, "height_A": -1.86, "nearest_neighbours_A": {"N": [2.04], "B": [2.18, 2.19]}}, {"hop": "climbed", "top_eV": 0.03, "images_height_A": [-1.86, -1.82, -1.95, -2.15, -2.08], "images_eV": [-0.09, 0.03, -0.08, -0.18, -0.3], "images_cell_moment_muB": [1.0, 1.0, 1.0, 1.0, 1.0]}, {"minimum_eV": -0.3, "height_A": -2.08, "nearest_neighbours_A": {"N": [1.99], "B": [2.24, 2.32]}}], "crosses_this_far_from_the_axis_A": 0.4, "higher_paths_tops_eV": [1.27, 1.39]}, "structures": {"about": "Cartesian positions in Å, from r²SCAN+rVV10, of the guest and of 24 of the sheet's atoms about its way.", "cell": [[13.253, 0.0, 0.0], [0.0, 19.338, 0.0], [0.0, 0.0, 14.0]], "empty": ["N -3.33 2.40 -0.68", "B -2.83 1.11 -0.91", "N -1.46 0.71 -0.86", "N 0.97 1.36 -0.62", "B -0.44 1.68 -0.63", "B -0.01 4.13 -0.19", "N -0.94 3.06 -0.43", "B -2.35 3.40 -0.40", "N 1.41 3.86 -0.24", "B 1.88 2.52 -0.53", "B 3.79 -1.11 -0.91", "B -2.35 -3.40 -0.40", "N 3.30 2.40 -0.68", "N -0.94 -3.06 -0.43", "N 2.93 0.00 -1.04", "B 3.79 1.11 -0.91", "N -1.46 -0.71 -0.86", "B -0.44 -1.68 -0.63", "N 0.97 -1.36 -0.62", "B 1.54 0.00 -0.78", "B 1.88 -2.52 -0.53", "N -3.33 -2.40 -0.68", "B -2.83 -1.11 -0.91", "N -3.70 0.00 -1.04"], "landing_from_above": ["Ir -1.27 1.11 1.78", "N -3.33 2.35 -0.17", "B -2.84 1.07 0.12", "N -1.44 0.64 -0.15", "N 0.99 1.36 -0.55", "B -0.38 1.67 -0.18", "B 0.00 4.14 -0.09", "N -0.94 3.05 -0.18", "B -2.36 3.39 -0.15", "N 1.41 3.86 -0.20", "B 1.88 2.53 -0.51", "B 3.79 -1.09 -0.97", "B -2.35 -3.42 -0.55", "N 3.31 2.41 -0.71", "N -0.94 -3.08 -0.55", "N 2.93 0.01 -1.08", "B 3.80 1.12 -0.94", "N -1.48 -0.73 -0.48", "B -0.43 -1.70 -0.56", "N 0.97 -1.36 -0.64", "B 1.54 0.01 -0.76", "B 1.88 -2.53 -0.63", "N -3.34 -2.39 -0.67", "B -2.86 -1.10 -0.42", "N -3.71 -0.05 -0.05"], "landing_from_below": ["Ir -1.33 1.32 -2.93", "N -3.33 2.39 -0.77", "B -2.85 1.14 -1.29", "N -1.44 0.68 -1.04", "N 0.98 1.36 -0.67", "B -0.41 1.72 -0.83", "B -0.01 4.13 -0.23", "N -0.94 3.07 -0.50", "B -2.36 3.39 -0.44", "N 1.41 3.86 -0.28", "B 1.89 2.52 -0.56", "B 3.80 -1.11 -0.93", "B -2.36 -3.37 -0.27", "N 3.31 2.39 -0.70", "N -0.94 -3.03 -0.33", "N 2.94 -0.01 -1.07", "B 3.80 1.10 -0.93", "N -1.48 -0.71 -0.82", "B -0.44 -1.68 -0.59", "N 0.96 -1.36 -0.64", "B 1.54 0.00 -0.81", "B 1.88 -2.52 -0.53", "N -3.33 -2.35 -0.53", "B -2.87 -1.08 -0.89", "N -3.72 -0.01 -1.22"], "deepest_minimum": ["Ir -0.98 0.00 3.13", "N -3.32 2.37 0.69", "B -2.83 1.21 1.36", "N -1.46 1.28 1.86", "N 0.92 1.40 0.86", "B -0.46 1.89 1.03", "B 0.00 4.14 0.09", "N -0.94 3.11 0.41", "B -2.36 3.40 0.35", "N 1.40 3.85 0.21", "B 1.86 2.53 0.59", "B 3.78 -1.10 0.98", "B -2.36 -3.40 0.36", "N 3.29 2.39 0.71", "N -0.94 -3.11 0.42", "N 2.90 0.00 1.15", "B 3.78 1.10 0.97", "N -1.46 -1.27 1.86", "B -0.46 -1.89 1.03", "N 0.92 -1.40 0.87", "B 1.47 0.00 1.03", "B 1.86 -2.53 0.60", "N -3.32 -2.37 0.70", "B -2.83 -1.21 1.37", "N -3.62 0.00 1.36"], "top_of_the_path": ["Ir -0.27 0.10 2.73", "N -3.31 2.38 0.79", "B -2.82 1.13 1.21", "N -1.38 0.86 1.29", "N 0.96 1.38 0.52", "B -0.40 1.77 0.66", "B 0.00 4.13 0.04", "N -0.94 3.08 0.35", "B -2.35 3.40 0.40", "N 1.41 3.83 0.07", "B 1.88 2.50 0.40", "B 3.74 -1.10 1.09", "B -2.36 -3.38 0.31", "N 3.29 2.37 0.66", "N -0.94 -3.07 0.29", "N 2.87 0.00 1.31", "B 3.74 1.09 1.04", "N -1.40 -0.86 1.16", "B -0.41 -1.76 0.63", "N 0.96 -1.40 0.60", "B 1.41 0.01 1.09", "B 1.88 -2.52 0.49", "N -3.31 -2.36 0.67", "B -2.82 -1.12 1.11", "N -3.67 0.00 1.29"]}, "run_times": ["relaxation with r²SCAN+rVV10 in our DFT code (2 atoms): 4 s on 8 vCPUs (AMD EPYC).", "starting structures, relaxed by the learned potential PET-MAD-S 1.6 (96 atoms): 104 s on 4 vCPUs (AMD EPYC).", "relaxation with r²SCAN+rVV10 in our DFT code (96 atoms): 42 s on 16 vCPUs (AMD EPYC).", "r²SCAN+rVV10 relaxations in our DFT code, with searches for lower electronic states, 23 runs (96 to 97 atoms): 32 to 682 s each on 16 vCPUs (AMD EPYC, Intel Xeon).", "a search for resting places and paths, by the learned potential PET-MAD-S 1.6 (97 atoms): 1,817 s on 8 vCPUs (Intel Xeon).", "r²SCAN+rVV10 climbing elastic band in our DFT code, with a search for lower electronic states at its top, 12 runs (97 atoms): 659 to 3,747 s each on 16 vCPUs (AMD EPYC, Intel Xeon).", "single points in our DFT code, with searches for lower electronic states, by r²SCAN+rVV10, rev-vdW-DF2, RPBE, 6 runs (1 to 97 atoms): 116 to 277 s each on 16 vCPUs (AMD EPYC).", "HSE06+rVV10 single point in our DFT code, started from r²SCAN+rVV10's, with searches for lower electronic states, 6 runs (1 to 97 atoms): 24 to 46 s each on one H200.", "single points in our DFT code, with searches for lower electronic states, by r²SCAN+rVV10 (96 atoms): 57 s on 16 vCPUs (AMD EPYC).", "r²SCAN+rVV10 relaxation of the solid metal in our DFT code (1 atoms): 9 s on 8 vCPUs (AMD EPYC)."]}